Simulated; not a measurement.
{"formula": "La2PtO4", "space_group": "Cmce", "property": "elastic stiffness", "method": {"name": "r²SCAN, from the stresses under strains of about 1% with the atoms relaxed, at 0 K", "program": "dft", "known_error": "In our tests of r²SCAN on semiconductors and insulators without moments, the bulk modulus was typically 6% from the measured one (167 crystals), and the shear modulus 4%, mostly too high (57)."}, "notes": ["The constants are the independent ones, in Voigt's notation, with x along a and y in the plane of a and b.", "The first three moduli are a polycrystal's, as Hill's means of Reuss's and Voigt's bounds, and they give the sound speeds and the Debye temperature. The hydrostatic bulk modulus is a single crystal's, in the limit of zero pressure. The minimum conductivity is Cahill's estimate of what vibrations alone would carry in the same solid fully disordered, at high temperature, and isn't the crystal's.", "An elastically stable crystal can still have unstable vibrations.", "The values leave out spin–orbit coupling.", "The remaining notes are on the crystal's structure and ground state.", "With spin–orbit coupling a gap in r²SCAN is usually too narrow, so it needn't be nearer the real one than the gap without."], "caution": "Some of these results are doubtful; see the notes after them.", "structure": {"cell": {"a": 13.118, "b": 5.709, "c": 5.706}, "sites": [["La", "8d", 0.3454, 0, 0], ["Pt", "4a", 0, 0, 0], ["O", "8e", 0.25, 0.2427, 0.25], ["O", "8f", 0, 0.1941, 0.6941]], "relaxed_in": "r²SCAN", "starting_structure": "a calculated one from the Alexandria database"}, "values": {"bulk_modulus_GPa": 142, "shear_modulus_GPa": 30.5, "young_modulus_GPa": 85.3, "poisson_ratio": 0.4, "elastically_stable": true, "elastic_constants_GPa": {"C11": 184, "C12": 84.0, "C13": 84.2, "C22": 273, "C23": 123, "C33": 273, "C44": 80.9, "C55": 9.4, "C66": 4.1}, "density_g_per_cm3": 8.35, "hydrostatic_bulk_modulus_GPa": 137, "bulk_modulus_bounds_GPa": [137, 146], "shear_modulus_bounds_GPa": [12.8, 48.1], "universal_anisotropy_index": 14, "bulk_over_shear_modulus": 4.65, "young_moduli_along_x_y_z_GPa": [148, 204, 204], "linear_compressibilities_along_x_y_z_per_TPa": [3.87, 1.71, 1.7], "longitudinal_sound_speed_km_per_s": 4.67, "transverse_sound_speed_km_per_s": 1.91, "mean_sound_speed_km_per_s": 2.16, "debye_temperature_K": 260, "minimum_lattice_thermal_conductivity_W_per_m_K": 0.77}, "ground_state": {"method": "r²SCAN", "program": "dft", "energy_above_hull_meV_per_atom": 36, "magnetic_order": "none"}, "notes_on_the_results": {"notes": ["The crystal is so anisotropic that its polycrystal's shear modulus, and what follows from that, is only a rough guide.", "The remaining notes are on the crystal's structure and ground state.", "Learned potentials relaxed some other structures of this formula and put them higher, and DFT didn't calculate them, so one may still be lower.", "In our tests on compounds of Rh, Ir, Pd, Pt or Au with oxygen or a halogen, so narrow a gap in r²SCAN was typically 45 to 65% narrower than HSE06's, which may itself be too wide."]}, "run_times": {"this_property": ["r²SCAN relaxation in a fixed cell for the elastic constants, 3 runs (14 atoms, 256 k-points): from 15 s (5 steps) to 72 s (4 steps) on 16 vCPUs (AMD EPYC), summing to 1.8 min.", "r²SCAN relaxation in a fixed cell for the elastic constants, 3 runs (14 atoms, 256 k-points): from 28 s (1 step) to 3.6 min (5 steps) on 4 vCPUs (Intel Xeon 6975P-C), summing to 5.6 min.", "r²SCAN relaxation in a fixed cell for the elastic constants (14 atoms, 256 k-points, 5 steps): 6 s on one H100 GPU.", "r²SCAN single point for the elastic constants (14 atoms, 256 k-points): 16 s on 4 vCPUs (Intel Xeon 6975P-C).", "Together these used 53 vCPU-minutes and 6 s of an H100."]}}